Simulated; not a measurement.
{"formula": "Ca2MgNpN4", "space_group": "I4/mmm", "property": "band gap", "method": {"name": "HSE06, without phonons or spin–orbit coupling", "program": "dft", "known_error": "We have no test on such magnets, and in our tests on four magnetic dioxides of actinides HSE06 missed the measured gap by 0.3 eV on average."}, "notes": ["Whether the gap is direct is judged in the zone of the magnetic cell, which is twice as large as the crystal's primitive cell and folds its bands.", "Spin–orbit coupling, which is left out, splits a partly filled f shell, and may change this gap markedly.", "The remaining notes are on the crystal's structure and ground state.", "A partly filled 5f shell has several states in r²SCAN, and a calculation can end in one that is up to 0.1 eV per atom above the lowest, with another gap and another ranking of the magnetic orders.", "The ground state's moments on neptunium are the spins alone, without the orbital moments that spin–orbit coupling brings. The real moments on neptunium, and their order, may be quite different, or they may vanish.", "r²SCAN puts the filled 5f levels of neptunium too high and the empty ones too low, so the real gap may be much wider than r²SCAN's.", "r²SCAN can choose the wrong magnetic order, or give one to a crystal that really has none."], "values": {"band_gap_eV": 2.93, "gap_type": "direct", "least_direct_gap_eV": 2.93, "band_gap_with_spin_orbit_eV": null}, "structure": {"cell": {"a": 4.66, "c": 10.164}, "sites": [["Ca", "4d", 0, 0.5, 0.25], ["Mg", "2a", 0, 0, 0], ["Np", "2b", 0, 0, 0.5], ["N", "4c", 0, 0.5, 0], ["N", "4e", 0, 0, 0.3046]], "relaxed_in": "r²SCAN", "starting_structure": "a calculated one, made by putting other elements into a structure from the Materials Project or the Crystallography Open Database and relaxing it with the learned potential PET-OMat"}, "ground_state": {"method": "r²SCAN", "program": "dft", "energy_above_hull_meV_per_atom": 46, "band_gap_eV": 1.51, "band_gap_with_spin_orbit_eV": 1.04, "magnetic_order": "antiferromagnetic"}, "notes_on_the_results": {"notes": ["HSE06 with spin–orbit coupling isn't set up here for magnets. The change that the coupling makes in r²SCAN would leave a gap of 2.46 eV, but what it does to this partly filled shell there needn't hold in HSE06."]}, "run_times": {"this_property": ["HSE06 single point with band energies, 2 runs (16 atoms, 36 k-points, bands at 3 k-points, spin-polarised): 2.2 to 2.4 min each on 16 vCPUs (AMD EPYC).", "PBEsol+U single point, 2 runs (16 atoms, 3×3×3 k-mesh, spin-polarised): 9 to 10 s each on 4 vCPUs (AMD EPYC).", "PBEsol+U search for the lowest filling of the orbitals (16 atoms, 3×3×3 k-mesh, spin-polarised, light settings): 7 s on 4 vCPUs (AMD EPYC).", "Together these used 76 vCPU-minutes."]}}